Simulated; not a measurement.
{"formula": "EuOsO4", "space_group": "P-1", "property": "Bader charges", "method": {"name": "r²SCAN, with Bader's analysis of the density", "program": "our DFT code", "known_error": "In our tests on over 100 crystals, our DFT code's and VASP's mean charges of an element differed by 0.01 e in the median, and by about 0.3 e at most, in perchlorates, where our DFT code's match a calculation with all the electrons."}, "notes": ["Sites are numbered by element in the order of the structure's list, and are given only where an element's atoms differ by 0.05 e or more.", "A Bader charge is not an oxidation state: in a salt it's usually smaller, and in an alloy it also counts how the atoms share the space.", "Our own script averages the atoms' charges, and gives any maximum of the density on a bond between two like atoms of a non-metal or metalloid to those atoms.", "Electrons between the atoms, as in an electride, count as an atom's unless the density has a maximum there.", "The values leave out spin–orbit coupling.", "The remaining notes are on the crystal's structure and ground state.", "r²SCAN can make the volume of a compound of divalent Eu 5% too small. It also binds trivalent Eu too weakly, by about 0.6 eV for each Eu atom beyond its usual error, in our test against measurement.", "r²SCAN can give a metal moments that are too large, or that the real one lacks, and can choose the wrong order."], "caution": "The crystal's structure or ground state is in some doubt; see the notes after the results.", "structure": {"cell": {"a": 5.448, "b": 7.51, "c": 7.614, "alpha": 78.67, "beta": 86.77, "gamma": 89.87}, "sites": [["Eu", "2i", 0.2037, 0.4036, 0.318], ["Eu", "2i", 0.2601, 0.8979, 0.3685], ["Os", "2i", 0.2458, 0.2952, 0.8308], ["Os", "2i", 0.2814, 0.7982, 0.8335], ["O", "2i", 0.024, 0.8698, 0.6664], ["O", "2i", 0.0547, 0.3253, 0.6177], ["O", "2i", 0.0588, 0.7859, 0.0405], ["O", "2i", 0.1746, 0.5496, 0.8299], ["O", "2i", 0.3565, 0.0507, 0.8258], ["O", "2i", 0.4189, 0.2897, 0.0479], ["O", "2i", 0.465, 0.635, 0.3132], ["O", "2i", 0.4985, 0.1765, 0.3835]], "relaxed_in": "r²SCAN", "starting_structure": "a guess, made by putting other elements into another crystal's structure, and relaxing or resizing it with learned potentials"}, "values": {"mean_charges_e": {"Eu": 2.06, "Os": 2.42, "O": -1.12}, "charges_of_unlike_sites_e": {"Os1": 2.47, "Os2": 2.37, "O1": -1.19, "O2": -1.2, "O3": -1.03, "O4": -1.09, "O5": -1.06, "O6": -1.07, "O7": -1.11, "O8": -1.2}, "mean_basin_volumes_Å3": {"Eu": 15.5, "Os": 10.7, "O": 12.5}}, "ground_state": {"method": "r²SCAN", "program": "our DFT code", "energy_above_hull_meV_per_atom": 0, "magnetic_order": "ferrimagnetic", "kind_of_order_is_decided_in_this_method": false}, "notes_on_the_results": {"notes": ["The remaining notes are on the crystal's structure and ground state.", "The crystal's relaxation moved far from the starting structure.", "The crystal's relaxation began in space group P2_1/c with 24 atoms in the primitive cell, and didn't keep that symmetry.", "Its Eu has a moment of about 6 μB, which marks it as trivalent, or nearly so. The real trivalent ion has no moment in its ground state, since its orbital moment, which is left out here, cancels its spin. r²SCAN also puts its one empty majority-spin 4f level at or just above the Fermi level, which closes any real gap or makes it far too narrow.", "The magnetic order is undecided, since the lowest states are too close to rank with confidence.", "r²SCAN puts europium's filled 4f states too high, which often closes a gap, and then makes its magnetic order unreliable. In that functional the crystal's electrons nearly fill whole bands, so the real one may well be a semiconductor.", "The ground state leaves out spin–orbit coupling, which is strong on Os, and can change or remove the moments, and with them the order and any gap.", "A further run with spin–orbit coupling ended with markedly other moments than the ground state's, which may or may not be the coupling's doing."]}, "run_times": {"this_property": ["Our DFT code, r²SCAN single point with Bader charges (24 atoms, 280 k-points, spin-polarised): 4.2 min on 16 vCPUs (AMD EPYC)."]}}